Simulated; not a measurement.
{"formula": "PbO", "space_group": "Pbcm", "property": "point defect", "of": {"defect": "O vacancy"}, "method": {"name": "r²SCAN+rVV10 supercell at one k-point, searched from several starting structures in PBEsol, corrected for its size, and set against HSE06's band edges", "program": "VASP 6.6.1, with our DFT code for the band edges and the permittivity, and pydefect 0.10.1 for the correction", "known_error": "Seven anion vacancies' levels were 0.6 eV from measured ones on average; formation energies were 0.5 eV off for Schottky and Frenkel pairs, nearly all in halides, and a like calculation of neutral oxygen vacancies was 0.8 eV off."}, "notes": ["Charges from +2 to −4 were calculated, in a supercell of 64 atoms whose images lie 11.1 Å apart. There, at one mean-value k-point, away from Γ, VASP relaxed 22 defect structures with PBEsol, and then, with r²SCAN+rVV10, the best at each charge that the defect held. A relaxation stops, often at its first step in the second functional, once it is predicted to gain under 4 meV more in the first or 8 meV in the second, and that gain is counted. One that runs out of steps may have up to 50 meV left. The size correction (after Kumagai and Oba) uses a static permittivity of 9 to over 200 by axis.", "The remaining notes are on the crystal's structure and ground state.", "The crystal's relaxation began in space group Pca2_1 with 8 atoms in the primitive cell, and ended within 0.03 Å of the higher symmetry of space group Pbcm.", "The gap in r²SCAN+rVV10 is typically 20 to 30% too narrow, by our tests.", "With spin–orbit coupling a gap in r²SCAN+rVV10 is usually too narrow, so it needn't be nearer the real one than the gap without."], "values": {"host_band_gap_eV": 2.96, "stable_charges": [2, 0], "further_charges_may_be_stable": true, "transition_levels": [{"charges": "+2/0", "above_valence_band_eV": 1.91, "below_conduction_band_eV": 1.05}], "formation_energy_with_fermi_level_at_valence_band_top_eV": {"+2": -2.73, "+1": -0.79, "0": 1.09, "-1": 4.47, "-2": 7.23, "-3": 10.27, "-4": 13.18}, "formation_energy_with_fermi_level_in_mid_gap_eV": 0.23, "growth_for_these_energies": {"favours_the_defect": "most", "chemical_potentials_from_elements_at_0_K_eV": {"O": -2.53}, "in_equilibrium_with": ["elemental Pb"]}, "opposite_growth": {"chemical_potentials_from_elements_at_0_K_eV": {"O": -1.1}, "in_equilibrium_with": ["O₂ gas at 1000 K and 1 bar"], "adds_to_formation_energy_eV": 1.43}, "capture_of_a_carrier": {"charge_before": 0, "captures": "hole", "zero_phonon_line_eV": 1.87, "relaxation_energy_eV": 0.48, "mean_phonon_energy_meV": 33, "huang_rhys_factor": 14.6, "classical_barrier_to_nonradiative_capture_eV": 1.03, "emission_peak_if_radiative_eV": 1.4, "emission_width_at_300_K_eV": 0.39}}, "structure": {"cell": {"a": 5.93, "b": 5.508, "c": 4.706}, "sites": [["Pb", "4d", 0.2298, 0.0109, 0.25], ["O", "4d", 0.1329, 0.407, 0.25]], "relaxed_in": "r²SCAN+rVV10", "starting_structure": "a calculated one from the Materials Project"}, "ground_state": {"method": "r²SCAN+rVV10", "program": "our DFT code", "energy_above_hull_meV_per_atom": 0, "magnetic_order": "none"}, "notes_on_the_results": {"notes": ["Aligned by the mean electrostatic potential, HSE06's valence-band top lies 0.39 eV below r²SCAN+rVV10's, and its conduction-band bottom 0.15 eV above r²SCAN+rVV10's, whose gap is 2.42 eV with the supercell's settings. These values leave out spin–orbit coupling, which narrows the ground state's gap by 0.12 eV. Unless it is said below, a deep level stays put while those edges move, so its depth changes by that edge's shift.", "The level (+2/0) takes more than one electron at once, but there the charge +1 lies 0.04 eV higher, so near that a negative U isn't shown. No negative state was found to be stable in the gap (though the crossing (0/−2) lies only 0.11 eV inside the conduction band).", "At a charge of +2, its 4 nearest Pb (at first 2.23 to 2.46 Å away) move by 0.1 to 0.4 Å outwards. At a charge of 0, its 4 nearest Pb (at first 2.23 to 2.46 Å away) move by up to 0.1 Å outwards and 0.3 Å inwards.", "At a charge of −2 it or the atoms near it can rearrange, but the best such structure that was found misses being stable by 0.23 eV where it comes nearest: its 4 nearest Pb (at first 2.23 to 2.46 Å away) move by up to 0.3 Å outwards and 0.8 Å inwards.", "At a charge of 0 the defect can capture a hole from the valence-band top, which frees 1.87 eV. The atoms then move, by 5.4 amu^½ Å in mass-weighted distance, and give 0.48 eV to phonons, so the emission peaks at 1.40 eV. Of that relaxation, 0.23 eV is the correction for the cell's size, mostly for the ions' polarisation beyond it. The motion and its forces are only those within the cell. By the forces that set off that motion, the phonons' mean energy is 33 meV, and so the Huang–Rhys factor is 15. That makes the band 0.29 eV wide at half its height in the cold, and 0.39 eV at 300 K. The two states' parabolas cross 1.0 eV up, which is the classical barrier to capture without light. Any error in HSE06's gap passes into these energies. This capture is at the level (+1/0), 1.87 eV above the valence-band top and 1.08 eV below the conduction-band bottom. That isn't among the levels above, since the state at a charge of +1 misses being stable by 0.04 eV where it comes nearest. In that state, with one unpaired electron and 46% of the atoms' spin on two Pb, its 4 nearest Pb (at first 2.23 to 2.46 Å away) move by up to 0.1 Å outwards and 0.2 Å inwards. Stiff modes rule the phonons' mean energy, so the Huang–Rhys factor is a lower bound. The hole is taken from its band's edge, though by this method it first traps itself in this crystal, by perhaps 0.27 eV, which would lower the zero-phonon line by as much. In our tests in GaN, this method's emission peaks were 0.15 to 0.9 eV too low.", "O₂ is taken as no richer than at 1000 K and 1 bar, and all else is at 0 K. With the Fermi level less than 1.36 eV above the valence-band top its energy is below zero, so it would form until it had pushed the Fermi level back.", "At a charge of −1, where it isn't stable, the last carriers may be the band's own, which only so small a cell holds near the defect. In such a compound of Pb, HSE06's gap may be too wide as well as too narrow, and the levels' depths err with it. The edges' error also passes into the formation energies of charged states, and of those with a shallow or localised carrier."]}, "run_times": {"this_property": ["Our DFT code, r²SCAN single point, 2 runs (8 atoms): 5 s (72 k-points) and 8 s (240 k-points) on 4 vCPUs (AMD EPYC 9R45).", "Our DFT code, r²SCAN single point with band energies, 4 runs (8 atoms): from 6 s (72 k-points, bands at 15 k-points) to 11 s (72 k-points, bands at 91 k-points) on 4 vCPUs, summing to 37 s.", "Our DFT code, r²SCAN single point with band energies (8 atoms, 72 k-points, bands at 49 k-points): 4 s on 16 vCPUs (AMD EPYC).", "Our DFT code, HSE06 single point with band energies (8 atoms, 64 k-points, bands at 5 k-points): 53 s on 16 vCPUs (AMD EPYC).", "Our DFT code, r²SCAN DFPT Γ-point phonons, permittivity and Born charges with their ground state (8 atoms, 96 k-points, further k-points of its own for the field's response): 1.8 min on 4 vCPUs (Intel Xeon Platinum 8375C).", "Our DFT code, r²SCAN DFPT Γ-point phonons with their ground state (8 atoms, 384 k-points): 72 s on 4 vCPUs (AMD EPYC 9R45).", "pydefect, finite-size charge corrections, 26 runs: 2 to 4 s each on 4 vCPUs, summing to 79 s.", "Its runs, timed or not, include those on the perfect crystal, and any on an element, but not those behind its hull of competing phases."]}}